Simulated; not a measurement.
{"material": "amorphous Ge₁₀Te₉₀", "family": "infrared chalcogenide glasses", "design": {"base": "Te", "second": "Ge", "second_percent": 10, "third": null, "third_percent": 0, "fourth": null, "fourth_percent": 0}, "nominal_atomic_percent": {"Ge": 10.0, "Te": 90.0}, "method": "One cell of this glass, which learned potentials quenched from the melt and DFT then relaxed. One cell's values scatter about the glass's. The melts were cooled under a load, which was chosen to bring six trial glasses near their measured densities. So fast a quench leaves more disorder than a real glass has, and the composition may really crystallise or unmix. The cells were relaxed in r²SCAN+rVV10 at one k-point, without spin, first by VASP and then more tightly by our DFT code, which moved this cell's atoms by up to 0.88 Å. The density, the neighbours, the spectrum and HSE06's levels are our DFT code's, of the cells as it left them. The moduli, the formation energy and any dielectric constant are VASP's, of the cells as VASP had left them. A cell counts as relaxed if no force is over 0.15 eV/Å. A learned potential proposes how the ions follow a strain or a field, and directions in which it slides are pinned. That can leave one cell's modulus a fifth too high. The moduli are Voigt's averages, an upper bound. Neighbours are counted within 0.4 Å of the sum of their covalent radii but not across four-membered rings, and their means are over the atoms. The mean bond length averages each kind of bond's median. The formation energy is from the elements' crystals and molecules, whose runs had their own cutoff and k-meshes, with no correction. The electrons' responses are plain r²SCAN's. The spectrum is our DFT code's, of independent electrons on a 2×2×2 mesh, with the empty bands raised by HSE06's shift. Tauc's line is fitted where α is 100,000 to 400,000 per cm. The index is at 1550 nm, from that spectrum alone. The index leaves out the defects' absorption, below the Tauc gap or under 0.25 eV in r²SCAN. A nearly gapless cell's index can be a fifth from the others'. The gap between a cell's HSE06 levels is left out where its gap at Γ in r²SCAN+rVV10 is under 0.25 eV, as such a cell may have a lower state with spin.", "check_against_measurements": {"summary": "Against measurements on chalcogenide films and glasses, this method's mean error, and its root-mean-square error in a change, were: density 3% low and 4% (32 cases, and 1 with no value); Young's modulus 14% low and 20% (32 cases); index 7% high and 11% (18 cases); dielectric constant κ 4% high and 24% (8 cases, and 2 with no value); Tauc gap 22% low and 29% (27 cases). Over amorphous materials of all sorts, they were 1% high and 2% for 50 bond lengths, and 1% high and 13% for 53 coordination numbers. Between like materials the Tauc gap did no better than predicting no change. There were too few cases to judge dielectric constant κ. No formation energy or thermal conductivity was compared. The check didn't have our DFT code's relaxation, spectra and levels, so the errors with those are untested.", "properties": {"density": {"bar": "met", "least_change_taken_as_resolved": "10%"}, "Young's modulus": {"bar": "missed, with an error in a change of 20%, against a bar of 13% and 44% for predicting no change", "least_change_taken_as_resolved": "22%"}, "refractive index": {"bar": "missed, with an error in a change of 11%, against a bar of 3.5% and 22% for predicting no change", "least_change_taken_as_resolved": "13%"}, "mean bond length": {"bar": "missed, with an error in a change of 2.7% among films, against a bar of 2% and 22% for predicting no change", "least_change_taken_as_resolved": "4%"}, "mean coordination number": {"bar": "missed, with an error in a change of 13% (15% among films), against a bar of 10% and 69% for predicting no change", "least_change_taken_as_resolved": "17%"}}, "failed": {"Tauc gap, between like materials": "an error in a change of 29%, against a bar of 9% and 24% for predicting no change"}}, "atoms_in_the_cell": {"Ge": 10, "Te": 90}, "density_g_per_cm3": 5.675, "youngs_modulus_gpa": null, "mean_coordination": 2.4, "mean_bond_length_angstrom": 2.777, "formation_energy_ev_per_atom": 0.107, "refractive_index": null, "tauc_gap_ev": 0.614, "bulk_modulus_gpa": null, "shear_modulus_gpa": null, "hse06_gap_between_levels_at_gamma_ev": null, "failures": ["It gave no response to a field. As VASP had left it, its gap in r²SCAN is under 0.25 eV, which is too narrow for a finite field."], "structure_from_the_learned_potential": {"cubic_cell_side_angstrom": 15.203, "positions_angstrom": {"Ge": [[1.019, 8.159, 11.455], [14.237, 10.455, 8.885], [14.778, 3.034, 13.862], [3.506, 14.36, 12.771], [0.444, 1.068, 12.581], [6.254, 11.629, 2.494], [10.071, 12.623, 13.336], [2.702, 6.653, 5.391], [3.382, 14.551, 0.055], [4.2, 11.547, 10.812]], "Te": [[9.137, 13.901, 0.209], [6.646, 6.098, 0.696], [2.337, 5.606, 1.656], [3.981, 1.557, 6.827], [7.055, 9.111, 2.802], [15.046, 0.907, 6.397], [10.32, 6.533, 4.041], [6.458, 1.558, 13.178], [0.076, 14.01, 13.841], [6.55, 7.131, 6.503], [14.39, 9.672, 12.604], [2.972, 8.414, 2.21], [2.175, 12.381, 0.843], [12.358, 6.157, 12.446], [10.789, 13.352, 6.744], [4.35, 12.879, 6.807], [11.784, 15.123, 0.384], [3.98, 4.843, 4.065], [7.108, 13.029, 4.576], [8.922, 1.848, 7.425], [14.72, 13.688, 2.854], [0.162, 5.676, 10.992], [3.109, 0.986, 3.479], [14.794, 9.947, 1.636], [5.257, 4.713, 10.055], [6.022, 5.46, 12.624], [9.126, 9.488, 4.83], [1.182, 5.03, 13.561], [1.801, 12.621, 11.908], [2.249, 5.417, 7.734], [14.244, 13.035, 9.392], [2.269, 1.599, 0.818], [2.815, 8.398, 13.35], [15.06, 6.881, 8.011], [11.688, 1.231, 7.081], [7.45, 4.08, 3.933], [1.102, 10.322, 5.473], [6.376, 12.352, 15.111], [13.178, 12.208, 0.96], [11.858, 3.931, 1.027], [11.351, 10.49, 14.047], [10.792, 4.859, 9.37], [6.981, 2.031, 10.366], [5.448, 0.186, 8.82], [1.403, 2.712, 4.86], [5.791, 13.435, 11.925], [13.898, 5.365, 5.943], [9.388, 9.785, 0.848], [9.111, 2.338, 13.326], [1.46, 1.192, 8.712], [8.38, 6.366, 11.358], [4.241, 8.658, 5.995], [12.96, 3.629, 8.152], [3.763, 7.11, 9.481], [11.707, 4.105, 3.795], [0.455, 7.236, 4.21], [8.47, 3.788, 1.326], [9.153, 1.039, 2.633], [13.597, 9.983, 6.381], [5.108, 8.719, 0.429], [9.312, 4.751, 7.054], [12.463, 3.376, 12.678], [9.896, 6.648, 13.663], [6.924, 1.334, 4.261], [10.011, 0.668, 11.246], [5.438, 10.989, 8.526], [2.939, 1.568, 11.933], [14.268, 1.073, 10.386], [1.52, 9.607, 9.333], [12.461, 8.985, 10.151], [8.482, 9.64, 10.875], [13.858, 8.17, 14.916], [12.479, 15.202, 3.4], [14.38, 2.624, 1.183], [11.132, 8.545, 7.664], [11.248, 10.562, 3.411], [3.635, 11.461, 3.064], [12.501, 7.973, 2.981], [7.536, 9.709, 13.957], [1.623, 12.688, 6.968], [8.776, 9.977, 8.093], [5.45, 4.515, 6.619], [4.521, 4.321, 0.317], [11.494, 12.982, 9.566], [9.861, 13.589, 3.837], [8.211, 14.097, 7.665], [11.952, 14.361, 12.659], [4.957, 9.099, 11.719], [8.727, 12.464, 11.065], [5.668, 14.927, 1.155]]}}, "structure_relaxed_by_dft": {"cubic_cell_side_angstrom": 15.288, "positions_angstrom": {"Ge": [[0.908, 8.393, 11.493], [14.418, 10.706, 8.739], [14.869, 3.201, 14.103], [3.539, 14.648, 12.852], [0.434, 1.277, 12.741], [6.473, 11.457, 2.395], [10.106, 12.829, 13.478], [2.597, 6.706, 5.271], [3.332, 14.882, 0.066], [4.353, 11.832, 10.944]], "Te": [[9.22, 14.198, 0.254], [6.574, 5.841, 0.801], [2.233, 5.561, 1.671], [3.849, 1.578, 7.129], [6.891, 8.878, 2.607], [14.967, 0.798, 6.688], [10.267, 6.143, 4.414], [6.287, 1.801, 13.643], [0.192, 14.297, 13.929], [6.432, 7.065, 6.315], [14.405, 9.878, 12.686], [2.524, 8.349, 1.736], [2.597, 12.515, 0.965], [12.389, 6.26, 12.465], [11.109, 13.341, 7.036], [4.477, 13.058, 6.941], [11.78, 0.163, 0.192], [3.842, 4.703, 4.122], [7.819, 12.234, 4.514], [8.877, 1.543, 7.183], [14.975, 13.785, 2.666], [0.169, 5.833, 11.056], [2.932, 0.858, 4.145], [14.62, 10.178, 1.682], [5.292, 5.032, 10.019], [5.934, 5.719, 12.644], [9.339, 9.19, 4.653], [1.061, 5.304, 13.716], [1.915, 12.842, 11.956], [2.256, 5.597, 7.718], [14.364, 13.216, 9.498], [2.213, 1.572, 1.359], [2.841, 8.615, 13.23], [15.054, 6.95, 7.952], [12.004, 1.219, 7.283], [7.23, 3.14, 3.892], [1.264, 10.552, 5.157], [6.56, 12.432, 15.153], [13.173, 12.538, 0.826], [12.0, 4.027, 1.323], [11.38, 10.637, 14.179], [10.582, 5.029, 9.041], [7.472, 2.216, 9.695], [5.622, 0.253, 8.931], [1.176, 2.757, 5.144], [5.903, 13.744, 12.078], [13.994, 5.328, 5.894], [9.558, 9.92, 0.922], [8.963, 2.316, 13.542], [1.343, 1.276, 9.013], [8.426, 6.388, 11.463], [4.242, 8.682, 5.567], [12.928, 3.789, 8.243], [3.764, 7.318, 9.398], [11.66, 3.605, 4.074], [0.3, 7.112, 4.077], [8.289, 3.782, 1.416], [9.127, 0.932, 3.963], [13.857, 10.323, 6.161], [4.943, 8.805, 0.466], [9.025, 4.825, 6.763], [12.446, 3.561, 13.138], [9.942, 6.795, 13.746], [6.711, 14.807, 4.077], [9.765, 0.764, 11.352], [5.496, 11.154, 8.642], [2.892, 1.746, 11.902], [14.225, 1.257, 10.615], [1.548, 9.822, 9.386], [12.668, 9.094, 9.9], [8.654, 9.639, 10.846], [13.751, 8.348, 15.053], [12.909, 0.057, 3.632], [14.548, 2.659, 1.355], [11.435, 8.764, 7.391], [11.861, 9.754, 3.318], [4.096, 12.297, 3.26], [12.294, 7.105, 2.391], [7.599, 9.931, 14.184], [1.75, 12.648, 6.931], [8.867, 9.708, 8.09], [5.254, 4.46, 6.686], [4.216, 4.664, 15.091], [11.648, 12.899, 10.053], [10.792, 13.535, 4.109], [8.467, 14.063, 7.638], [11.96, 14.562, 12.653], [5.047, 9.338, 11.721], [8.74, 12.512, 11.194], [5.876, 0.244, 0.748]]}}, "structure_as_vasp_had_left_it": {"cubic_cell_side_angstrom": 15.309, "positions_angstrom": {"Ge": [[0.939, 8.319, 11.541], [14.394, 10.619, 8.855], [14.95, 3.116, 14.172], [3.42, 14.501, 12.943], [0.442, 1.205, 12.757], [6.494, 11.613, 2.405], [10.025, 12.941, 13.409], [2.632, 6.717, 5.348], [3.133, 14.604, 0.106], [4.236, 11.782, 10.872]], "Te": [[9.13, 14.32, 0.163], [6.641, 5.845, 0.761], [2.199, 6.031, 1.722], [3.878, 1.625, 7.081], [7.133, 9.015, 2.621], [15.054, 1.014, 6.672], [10.37, 6.064, 4.566], [6.59, 1.622, 13.167], [0.059, 14.206, 13.868], [6.49, 7.1, 6.195], [14.365, 9.734, 12.662], [3.081, 8.68, 2.287], [2.36, 12.24, 0.922], [12.51, 6.078, 12.259], [10.945, 13.431, 7.096], [4.565, 13.026, 6.834], [11.688, 0.277, 0.09], [3.895, 4.845, 4.021], [7.547, 12.629, 4.602], [8.904, 1.797, 7.277], [14.87, 13.665, 2.721], [0.345, 5.74, 11.011], [3.021, 0.901, 3.923], [14.465, 10.166, 1.54], [5.347, 4.96, 10.052], [6.023, 5.67, 12.668], [9.341, 9.079, 4.7], [1.114, 5.223, 13.758], [1.775, 12.8, 11.886], [2.319, 5.571, 7.752], [14.386, 13.165, 9.479], [2.347, 1.555, 1.197], [2.822, 8.589, 13.323], [15.114, 6.892, 8.048], [11.715, 1.301, 7.323], [7.43, 3.206, 3.884], [1.291, 10.607, 5.469], [6.482, 12.54, 15.144], [13.022, 12.543, 0.82], [12.152, 4.032, 1.492], [11.344, 10.765, 14.044], [10.773, 5.174, 9.299], [7.017, 2.085, 10.359], [5.505, 0.155, 8.887], [1.304, 2.778, 5.088], [5.769, 13.645, 12.123], [14.068, 5.276, 5.925], [9.511, 9.924, 0.759], [9.194, 2.556, 13.193], [1.429, 1.28, 8.953], [8.393, 6.518, 11.233], [4.243, 8.712, 5.855], [12.983, 3.758, 8.25], [3.847, 7.331, 9.434], [11.886, 3.582, 4.242], [0.374, 7.236, 4.147], [8.057, 3.498, 1.171], [9.543, 0.676, 3.547], [13.801, 10.282, 6.302], [5.16, 8.911, 0.402], [9.172, 4.873, 7.033], [12.465, 3.515, 13.415], [10.094, 7.001, 13.359], [6.869, 0.381, 4.222], [9.997, 0.773, 11.194], [5.614, 11.201, 8.654], [2.956, 1.634, 12.09], [14.316, 1.314, 10.583], [1.531, 9.726, 9.411], [12.627, 9.1, 10.105], [8.572, 9.787, 10.79], [13.523, 8.22, 15.102], [12.93, 15.172, 3.95], [14.736, 2.682, 1.445], [11.448, 8.727, 7.497], [11.762, 9.721, 3.342], [3.926, 11.935, 3.176], [12.397, 7.075, 2.499], [7.604, 9.767, 13.992], [1.83, 12.841, 7.087], [8.915, 9.854, 8.01], [5.311, 4.517, 6.569], [4.159, 4.888, 15.127], [11.638, 12.967, 9.966], [10.421, 13.372, 4.096], [8.332, 14.297, 7.792], [11.998, 14.606, 12.656], [4.99, 9.315, 11.735], [8.703, 12.654, 11.109], [5.588, 15.072, 0.83]]}}, "notes_on_the_results": {"why_null": "Values of hse06_gap_between_levels_at_gamma_ev and refractive_index that aren't known to be sound are left out. Values of youngs_modulus_gpa, bulk_modulus_gpa and shear_modulus_gpa that aren't known to be sound are left out."}, "run_times": ["melt and quench on a learned NEP in LAMMPS, and an anneal on PET-MAD-S 1.6, 6 runs (100 atoms): 616 to 1,425 s each on 4 vCPUs (AMD EPYC, Intel Xeon).", "r²SCAN+rVV10 relaxation in our DFT code, 6 runs (100 atoms): 222 to 1,266 s each on 8 vCPUs (Intel Xeon).", "r²SCAN optical spectrum and HSE06 levels in our DFT code, 6 runs (100 atoms): 163 to 391 s each on 16 vCPUs (AMD EPYC, Intel Xeon)."]}